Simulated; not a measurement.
{"formula": "NiZrF6", "space_group": "Fm-3m", "property": "band gap", "method": {"name": "HSE06, without phonons or spin–orbit coupling", "program": "dft", "known_error": "In our tests on 44 magnetic insulators of 3d metals, HSE06 missed the measured gap, mostly an edge of absorption, by 0.7 eV on average, and was usually too wide."}, "notes": ["Whether the gap is direct is judged in the zone of the magnetic cell, which is twice as large as the crystal's primitive cell and folds its bands.", "Excitations within a partly filled d shell can absorb light far below this gap.", "The remaining notes are on the crystal's structure and ground state.", "r²SCAN+U can choose the wrong magnetic order, or give one to a crystal that really has none."], "structure": {"cell": {"a": 8.011}, "sites": [["Ni", "4a", 0, 0, 0], ["Zr", "4b", 0.5, 0.5, 0.5], ["F", "24e", 0.249, 0, 0]], "relaxed_in": "r²SCAN+U (U = 2.4 eV on Ni)", "starting_structure": "a calculated one from the Materials Project"}, "values": {"band_gap_eV": 6.62, "gap_type": "direct", "least_direct_gap_eV": 6.62, "sizes_of_the_largest_moments_within_atomic_spheres_μB": {"Ni": 1.78}}, "ground_state": {"method": "r²SCAN+U", "program": "dft", "energy_above_hull_meV_per_atom": 23, "band_gap_eV": 5.54, "magnetic_order": "antiferromagnetic"}, "run_times": {"this_property": ["HSE06 single point with band energies (16 atoms, 25 k-points, bands at 4 k-points, spin-polarised): 24 s on 16 vCPUs (AMD EPYC)."]}}